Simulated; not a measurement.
{"formula": "Bi2ScO4I", "space_group": "P4/mmm", "property": "refractive index and optical absorption", "method": {"name": "r²SCAN with spin–orbit coupling, by independent particles, with the shift that would give HSE06's gap without the coupling, and without excitons, local fields or phonons", "program": "dft", "known_error": "In our tests it missed 15 measured gaps of compounds of Tl, Pb or Bi by 0.4 eV on average, mostly too low, and eight refractive indices were 4% too high."}, "notes": ["Each transition is smeared by 0.1 eV, which limits how well an onset is placed.", "The remaining notes are on the crystal's structure and ground state.", "The gap in r²SCAN is typically 20 to 30% too narrow, by our tests.", "With spin–orbit coupling a gap in r²SCAN is usually too narrow, so it needn't be nearer the real one than the gap without."], "structure": {"cell": {"a": 3.813, "c": 9.644}, "sites": [["Bi", "2g", 0, 0, 0.2492], ["Sc", "1c", 0.5, 0.5, 0], ["O", "4i", 0, 0.5, 0.1319], ["I", "1d", 0.5, 0.5, 0.5]], "relaxed_in": "r²SCAN", "starting_structure": "a calculated one from the Open Quantum Materials Database"}, "values": {"refractive_index_at_long_wavelengths": 2.53, "electronic_permittivity": 6.42, "refractive_index_at_589_nm": 2.76, "refractive_index_at_589_nm_by_polarisation": {"across c": 2.79, "along c": 2.7}, "birefringence_at_long_wavelengths": 0.045, "birefringence_at_589_nm": 0.088, "abbe_number": null, "onset_of_direct_absorption_at_1_per_μm_eV": 2.3, "onset_above_band_gap_eV": 0.41, "onset_of_direct_absorption_at_10_per_μm_eV": 2.95, "direct_absorption_at_589_nm_per_μm": 0, "efficiency_of_an_ideal_solar_cell_0.5_μm_thick_by_direct_absorption_percent": 13.1}, "ground_state": {"method": "r²SCAN", "program": "dft", "energy_above_hull_meV_per_atom": 56, "magnetic_order": "none"}, "notes_on_the_results": {"notes": ["Every transition is moved up by 0.45 eV, which without the coupling would make the least direct gap 2.91 eV, as in HSE06. The coupling narrows r²SCAN's least direct gap by 0.73 eV, to 1.73 eV, which the shift makes 2.18 eV. It narrows r²SCAN's band gap by 0.45 eV, and the same change turns the 2.34 eV in HSE06 into 1.89 eV.", "Some polarisation reaches 1 per μm at 2.24 eV, and at 2.60 eV all of them do, a spread of 0.36 eV. By axis, it is first reached at 2.24 eV across c and 2.60 eV along c.", "Up to 9 eV, the mean ε₂, smoothed by 0.1 eV, has a peak of 8.8 at 6.4 eV.", "The mean index rises by 0.2241 from 656 to 486 nm, for an Abbe number of 7.9, which doesn't count, since the crystal absorbs at or near those wavelengths.", "Sunlight (AM1.5G) offers 17.2 mA/cm² above the band gap of 1.89 eV, of which a film 500 nm thick on a mirror, with no reflection at its front, absorbs 9.1 by direct transitions. With only the radiative loss of a perfect absorber with that gap, a film's efficiency would be 13.1%.", "Without the coupling, by the same functional and shift, absorption would reach 1 per μm at 2.94 eV, which is 0.60 eV above its band gap of 2.34 eV; the spread between polarisations would be 0.08 eV; the index at 589 nm would be 2.61; a film's efficiency would be 3.9%."]}, "run_times": {"this_property": ["r²SCAN single point, 2 runs (8 atoms): 7 s (72 k-points) and 10 s (256 k-points) on 4 vCPUs (Intel Xeon).", "HSE06 single point with band energies (8 atoms, 72 k-points, bands at 3 k-points): 12 s on 16 vCPUs (Intel Xeon).", "r²SCAN+SOC single point with band energies (8 atoms, 72 k-points, with a search for the band edges over many further k-points): 8 s on 16 vCPUs (Intel Xeon).", "r²SCAN+SOC single point with independent-particle optics (8 atoms, 128 k-points, 16,000-point k-mesh for the optics, 150 bands): 13 min on 16 vCPUs (Intel Xeon).", "r²SCAN single point with independent-particle optics (8 atoms, 128 k-points, 16,000-point k-mesh for the optics, 75 bands): 70 s on 16 vCPUs (Intel Xeon).", "r²SCAN single point with independent-particle optics (8 atoms, 128 k-points, 75 bands, k·p interpolation between the k-points): 45 s on 4 vCPUs (Intel Xeon).", "Together these used 4.0 vCPU-hours."]}}